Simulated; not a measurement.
{"formula": "AgZn3InS5", "space_group": "P1", "property": "surface energy and band edges", "of": {"face": "(0 1 0)", "terminations": ["ZnS, with S at 0.32 Å beneath it as cut", "S, with Ag at 0.11 Å beneath it as cut"]}, "method": {"name": "r²SCAN on a slab", "program": "dft"}, "notes": ["The cut breaks 7.5 Zn–S (2.30 to 2.35 Å) and 1.5 Ag–S (2.56 Å) bonds per nm², for the two new faces together.", "The slab's two sides differ, so its energy and stress are their means, and any pair of numbers is in the order of the terminations.", "The slab is bare and stoichiometric. A learned potential (PET-OMat) chose its cut.", "The remaining notes are on the crystal's structure and ground state.", "r²SCAN puts Cu's and Ag's filled d levels too high, so such a compound's gap is typically 0.6 to 1.1 eV too narrow, and can close."], "caution": "Some of these results are doubtful; see the notes after them.", "structure": {"cell": {"a": 6.433, "b": 6.788, "c": 10.397, "alpha": 70.84, "beta": 89.95, "gamma": 89.91}, "sites": [["Ag", "1a", 0, 0, 0], ["Ag", "1a", 0.498, 0.5224, 0.6046], ["Zn", "1a", 0.0013, 0.1942, 0.5921], ["Zn", "1a", 0.4951, 0.9396, 0.7926], ["Zn", "1a", 0.4966, 0.3366, 0.0077], ["Zn", "1a", 0.496, 0.1272, 0.4069], ["Zn", "1a", 0.9893, 0.3921, 0.2111], ["Zn", "1a", 0.9945, 0.8012, 0.4052], ["In", "1a", 0.4966, 0.7371, 0.1987], ["In", "1a", 0.9962, 0.603, 0.803], ["S", "1a", 0.3585, 0.8151, 0.3969], ["S", "1a", 0.3602, 0.1768, 0.5982], ["S", "1a", 0.3605, 0.3867, 0.2072], ["S", "1a", 0.3802, 0.6019, 0.8181], ["S", "1a", 0.3932, 0.0177, 0.9891], ["S", "1a", 0.8579, 0.9498, 0.785], ["S", "1a", 0.8591, 0.3456, 0.0143], ["S", "1a", 0.8622, 0.1266, 0.4004], ["S", "1a", 0.8807, 0.7168, 0.2165], ["S", "1a", 0.8926, 0.5239, 0.596]], "relaxed_in": "r²SCAN", "starting_structure": "a calculated one from the Materials Project", "slab": {"atoms": 60, "thickness_A": 19.2, "surface_cell": {"a": 6.43, "b": 10.4, "gamma": 90.0}}}, "values": {"mean_surface_energy_J_per_m2": null, "ionisation_energy_eV": null, "electron_affinity_eV": null}, "ground_state": {"method": "r²SCAN", "program": "dft", "energy_above_hull_meV_per_atom": 15, "magnetic_order": "none"}, "notes_on_the_results": {"notes": ["As cut, the slab has an electric field inside, from a polar cut or from charge that passes between its sides, and it wasn't relaxed. Another termination of this face needn't have one. Such a field tilts a slab's levels, and makes its energy depend on its thickness. So its figures are unreliable, and none is given as a value."], "on_the_method": {"known_error": "None applies, since it gives no value."}}, "run_times": {"this_property": ["The learned potential PET-OMat, first guess at the structure, which DFT may not use (20 atoms): 9 s on 4 vCPUs (Intel Xeon).", "The learned potential PET-OMat, screening and relaxations of candidate slabs, 6 runs (at most 128 atoms): from 60 s (1 face) to 9.8 min (19 faces) on 16 vCPUs, summing to 18 min.", "r²SCAN single point, 27 runs: from 15 s (20 atoms, 36 k-points) to 9.8 min (100 atoms, 36 k-points, cell with vacuum) on 16 vCPUs (AMD EPYC), summing to 66 min.", "r²SCAN single point, 2 runs (20 atoms, 32 k-points): 22 to 39 s each on 4 vCPUs (Intel Xeon 6975P-C).", "r²SCAN single point, 2 runs (180 atoms, 18 k-points, cell with vacuum): 8.4 to 10 min each on 32 vCPUs (AMD EPYC).", "r²SCAN relaxation in a fixed cell, 2 runs (3 k-points, cell with vacuum, 5 steps): 61 s (80 atoms) and 98 s (120 atoms) on 16 vCPUs (AMD EPYC).", "r²SCAN single point with band energies (120 atoms, 8 k-points, bands at 11 k-points, cell with vacuum): 5.3 min on 16 vCPUs (AMD EPYC).", "r²SCAN single point with band energies, 2 runs (20 atoms, bands at 1 k-point): 22 s (18 k-points) and 26 s (24 k-points) on 4 vCPUs (AMD EPYC).", "HSE06 single point (20 atoms, 24 k-points): 32 s on 32 vCPUs (Intel Xeon).", "HSE06 single point (80 atoms, 2 k-points, cell with vacuum): 33 min on 16 vCPUs (AMD EPYC).", "Together these used 44 vCPU-hours.", "These runs were for 11 cuts of its faces together."]}}